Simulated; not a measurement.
{"formula": "K4Cu3MgF12", "space_group": "Cmmm", "property": "Bader charges", "method": {"name": "r²SCAN+U (U = 3 eV on Cu), with Bader's analysis of the density", "program": "our DFT code", "known_error": "In our tests on over 100 crystals, our DFT code's and VASP's mean charges of an element differed by 0.01 e in the median, and by about 0.3 e at most, in perchlorates, where our DFT code's match a calculation with all the electrons."}, "notes": ["Sites are numbered by element in the order of the structure's list, and are given only where an element's atoms differ by 0.05 e or more.", "A Bader charge is not an oxidation state: in a salt it's usually smaller, and in an alloy it also counts how the atoms share the space.", "Our own script averages the atoms' charges, and gives any maximum of the density on a bond between two like atoms of a non-metal or metalloid to those atoms.", "The remaining notes are on the crystal's structure and ground state.", "In our tests on five chlorides and bromides, the gap in r²SCAN with a U was up to 1.5 eV too narrow. We have tested no fluoride, whose gap may be several eV too narrow.", "r²SCAN+U can choose the wrong magnetic order, or give one to a crystal that really has none."], "structure": {"cell": {"a": 8.318, "b": 16.063, "c": 3.881}, "sites": [["K", "8p", 0.2527, 0.3772, 0], ["Cu", "2c", 0.5, 0, 0.5], ["Cu", "4j", 0, 0.2505, 0.5], ["Mg", "2d", 0, 0, 0.5], ["F", "2a", 0, 0, 0], ["F", "2b", 0.5, 0, 0], ["F", "4f", 0.25, 0.25, 0.5], ["F", "4h", 0.2373, 0, 0.5], ["F", "4i", 0, 0.2523, 0], ["F", "4j", 0, 0.1245, 0.5], ["F", "4j", 0, 0.3798, 0.5]], "relaxed_in": "r²SCAN+U (U = 3 eV on Cu)", "starting_structure": "a calculated one from the Materials Project"}, "values": {"mean_charges_e": {"K": 0.89, "Cu": 1.46, "Mg": 1.79, "F": -0.81}, "charges_of_unlike_sites_e": {"F1": -0.89, "F2": -0.77, "F3": -0.8, "F4": -0.86, "F5": -0.76, "F6": -0.84, "F7": -0.78}, "mean_basin_volumes_Å3": {"K": 17.3, "Cu": 8.5, "Mg": 4.3, "F": 13.3}}, "ground_state": {"method": "r²SCAN+U", "program": "our DFT code", "energy_above_hull_meV_per_atom": 24, "magnetic_order": "antiferromagnetic"}, "notes_on_the_results": {"notes": ["The remaining notes are on the crystal's structure and ground state.", "Another structure of this formula, one from the Materials Project in space group Im-3, lies 18 meV per atom below the crystal."]}, "run_times": {"this_property": ["Our DFT code, r²SCAN+U single point with Bader charges (40 atoms, 90 k-points, spin-polarised): 75 s on 16 vCPUs (Intel Xeon)."]}}